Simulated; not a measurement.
{"formula": "La6AuZn", "space_group": "I4/mmm", "property": "electric field gradients and quadrupole couplings", "method": {"name": "r²SCAN", "program": "dft", "known_error": "These runs use the DFT code's usual PAW data, as the ground state did."}, "notes": ["The gradients are for atoms at rest. Vzz is the tensor's principal value of largest size. A coupling is the size of eQVzz/h, for the isotope's tabulated quadrupole moment Q (Stone, IAEA, INDC(NDS)-0833, 2021). A site's number counts its element's sites in the structure's order.", "Spin–orbit coupling is left out, which can move the gradients at and beside Au. In our tests it moved some heavy elements' by next to nothing, and Bi's in Bi₂Se₃ by over half.", "The gradients are those of the magnetic state, whose order, uneven filling of the orbitals or slight distortion can give a site a gradient or an asymmetry that the structure's symmetry forbids. Where it makes a site's atoms differ, the largest is given. An NQR line leaves out the hyperfine field of that order, which would split it.", "The remaining notes are on the crystal's structure and ground state.", "r²SCAN can give a metal moments that are too large, or that the real one lacks, and can choose the wrong order."], "caution": "Some of these results are doubtful; see the notes after them.", "values": {"sites": {"La1": {"Vzz_1e21_V_per_m2": 2.57, "asymmetry": 0.0, "isotope": "139La", "quadrupole_coupling_size_MHz": 12.8, "highest_NQR_line_MHz": 2.74}, "La2": {"Vzz_1e21_V_per_m2": 3.29, "asymmetry": 0.92, "isotope": "139La", "quadrupole_coupling_size_MHz": 16.4, "highest_NQR_line_MHz": 3.2}, "Au": {"Vzz_1e21_V_per_m2": -8.6, "asymmetry": 0.0, "Vzz_axis": "along c", "isotope": "197Au", "quadrupole_coupling_size_MHz": 114, "highest_NQR_line_MHz": 56.9}, "Zn": {"Vzz_1e21_V_per_m2": -2.72, "asymmetry": 0.0, "isotope": "67Zn", "quadrupole_coupling_size_MHz": 8.03, "highest_NQR_line_MHz": 2.41}}}, "structure": {"cell": {"a": 5.399, "c": 17.896}, "sites": [["La", "4e", 0, 0, 0.2518], ["La", "8g", 0, 0.5, 0.1017], ["Au", "2a", 0, 0, 0], ["Zn", "2b", 0, 0, 0.5]], "relaxed_in": "r²SCAN", "starting_structure": "a calculated one from the Alexandria database"}, "ground_state": {"method": "r²SCAN", "program": "dft", "energy_above_hull_meV_per_atom": null, "magnetic_order": "antiferromagnetic"}, "notes_on_the_results": {"notes": ["By Löwdin's projections in the DFT code, Au's d orbitals hold 9.59 electrons, and dxy + dx²−y² − (dxz + dyz)/2 − dz² is 0.00, with z along the axis of Vzz. These counts move charge from anions to cations, so they compare only between sites with like neighbours, and to about 0.03 electron. A positive imbalance makes Vzz more positive, but uneven p orbitals, which aren't counted, often outweigh it.", "The gradient at Au is less sure than the known error says. Those of linear gold(I) were 11 to 38% too small, and those of square-planar gold(III) up to 1.9 mm/s off, most of all where the measured one is near zero.", "At La1, La2 and Zn, a coarser mesh of k-points may change the gradient by up to a quarter, or by 0.04 × 10²¹ V/m² where it is small.", "Where the asymmetry is near 1, Vzz's sign and axis say little.", "The remaining notes are on the crystal's structure and ground state.", "We don't give the energy above the hull, which is in doubt."]}, "run_times": {"this_property": ["r²SCAN single point with electric field gradients (16 atoms, 392 k-points, spin-polarised): 87 s on 16 vCPUs (Intel Xeon).", "r²SCAN single point with electric field gradients on a coarser k-mesh as a check (16 atoms, 243 k-points, spin-polarised): 5.0 min on 4 vCPUs (Intel Xeon).", "r²SCAN single point, 2 runs (16 atoms, 243 k-points, spin-polarised): 90 s to 2.3 min each on 16 vCPUs (AMD EPYC).", "Together these used 1.7 vCPU-hours."]}}